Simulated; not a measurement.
{"formula": "La4InSi", "space_group": "P2_1/m", "property": "orbital make-up of the electronic states", "method": {"name": "r²SCAN, with Löwdin's projections of the states", "program": "our DFT code", "known_error": "In our tests on 61 crystals, our DFT code and VASP agreed within 0.05 eV on a centre and 1 point on a share nine times in ten, but another choice of orbitals often changes a share by 10 to 60% of itself, and typically moves a centre by 0.1 eV, or by 0.3 for an early metal's d and 0.7 for a metal's p."}, "notes": ["Our DFT code projects the states on free atoms' orbitals, made orthogonal by Löwdin's method, and our own script averages over energy, so counts and shares are approximate."], "caution": "The crystal's structure or ground state is in some doubt; see the notes after the results.", "structure": {"cell": {"a": 5.981, "b": 7.086, "c": 9.105, "beta": 100.51}, "sites": [["La", "2e", 0.1615, 0.25, 0.0455], ["La", "2e", 0.8008, 0.25, 0.6284], ["La", "4f", 0.3378, 0.5205, 0.7458], ["In", "2e", 0.227, 0.25, 0.4174], ["Si", "2e", 0.6564, 0.25, 0.9509]], "relaxed_in": "r²SCAN", "starting_structure": "a calculated one from the Alexandria database"}, "values": {"filled_shells": null, "shares_at_the_fermi_level_percent": null}, "ground_state": {"method": "r²SCAN", "program": "our DFT code", "energy_above_hull_meV_per_atom": 35, "magnetic_order": "ferromagnetic"}, "notes_on_the_results": {"notes": ["A run for this analysis departs from the ground state's: a moment differs by 0.42 μB. So one of the two isn't converged, or they are in different states. For that reason its figures, which follow, don't count as the crystal's values. Filled states per atom, of the shells that this analysis covers, with their centre, and in brackets their mean energies around the 10% and the 90% mark: La 5d, 2.2 electrons at −1.36 eV (−4.45 to −0.21); La 4f, 0.1 electrons at −0.97 eV (−2.97 to −0.14); In 5s, 1.2 electrons at −5.21 eV (−5.48 to −4.29); In 5p, 2.2 electrons at −1.18 eV (−2.25 to −0.38); Si 3p, 2.9 electrons at −1.88 eV (−2.61 to −0.85). Energies are from the Fermi level, and states are counted down to −12 eV, or −17 for La 5d, In 5s, In 5p and Si 3p. A shell may have gaps between its marks, and a little weight in a distant band can pull either one far out. The d shell of La is wide enough to take in part of its neighbours' states, so its count can be too high. The f shell of La is empty in the free atom, so what is counted in it is mixed in from other states, and depends much on the projection.", "A run for this analysis departs from the ground state's: a moment differs by 0.42 μB. So one of the two isn't converged, or they are in different states. For that reason its figures, which follow, don't count as the crystal's values. States at the Fermi level, per eV and per atom of each element: La 5d 0.763, La 4f 0.079, In 5s 0.017, In 5p 0.235 and Si 3p 0.123. So the states there are 76% La 5d, 8% La 4f, 6% In 5p, 3% Si 3p and 7% in other orbitals. The d shell of La is wide enough to take in part of its neighbours' states, so its share can be too high. The f shell of La is empty in the free atom, so its share depends much on the projection. All the states, of both spins, per eV and atom: 0.671 at the Fermi level. Below it they average 1.017 over 0.3 eV and 0.938 over 1.5 eV, and above it 1.210 and 1.299. Within 1.5 eV of the Fermi level, and averaged over about 0.1 eV, that density is highest (2.11) at the upper end of that range. It is lowest (0.67) at the Fermi level.", "The remaining notes are on the crystal's structure and ground state.", "DFT often gives a metal weak moments that the real one lacks, so this one's may not be real."]}, "run_times": {"this_property": ["Our DFT code, r²SCAN single point with density of states, 4 runs (12 atoms, 880-point k-mesh for the density of states, spin-polarised): from 4.6 min (120 k-points) to 8.8 min (432 k-points) on 16 vCPUs (AMD EPYC), summing to 25 min."]}}